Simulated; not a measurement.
{"formula": "Ti3Te", "space_group": "Pm-3m", "property": "relaxed structure and formation energy", "method": {"name": "r²SCAN", "program": "dft", "known_error": "On compounds other than oxides and halides in our tests, it missed measured formation enthalpies by 0.06 eV per atom and volumes by 1.6% on average. Its competing phases and elements may have used any of our builds. Put on one zero, their energies agreed within 0.13 meV per atom in nine of ten, but about one magnetic run in fifty ended in another state."}, "notes": ["A learned potential took the relaxation's first steps, and DFT finished it. No distortion of lower symmetry was looked for, except any that an order of spins or orbitals brings, so the crystal may be unstable against one.", "The values with spin–orbit coupling rest on a further run, with no atom moved and the spins started along c. All the others leave it out.", "The hull is built from a list of measured and predicted phases of these elements, in the same method. Most of those were relaxed by a learned potential and then loosely by DFT, which in a few left the potential's cell as it was.", "In our tests the cohesive energies of 22 transition metals missed by 0.4 eV per atom on average, and a compound carries its elements' errors in proportion.", "The states at the Fermi level are averaged over about 0.1 eV.", "The formation energy is relative to ω-Ti (lower in r²SCAN than its usual form) and trigonal Te."], "caution": "Some of these results are doubtful; see the notes after them.", "values": {"formation_energy_eV_per_atom": -0.33, "energy_above_hull_meV_per_atom": 114, "cohesive_energy_eV_per_atom": 4.41, "band_gap_eV": 0.0, "states_at_fermi_level_per_eV_per_atom": 0.87, "unenhanced_sommerfeld_coefficient_mJ_per_K2_per_mol_of_atoms": 2.05, "density_g_per_cm3": 6.36, "volume_Å3_per_atom": 17.71, "magnetic_order": "antiferromagnetic", "kind_of_order_is_decided_in_this_method": true, "net_moment_μB_per_formula_unit": 0.0, "formation_energy_with_spin_orbit_eV_per_atom": -0.322, "band_gap_with_spin_orbit_eV": 0.0, "states_at_fermi_level_with_spin_orbit_per_eV_per_atom": 0.87, "dimensions_of_bonding": 3, "is_polar": false, "nearest_neighbours_Å": {"Ti–Te": 2.93, "Ti–Ti": 2.93}, "neighbours": {"Ti": "8 Ti at 2.93 Å and 4 Te at 2.93 Å", "Te": "12 Ti at 2.93 Å [TeTi₁₂ cuboctahedron]"}, "lowest_mixture_of_other_formulas": [{"formula": "Ti5Te4", "space_group": "I4/m", "share_of_atoms": 0.562, "formation_energy_eV_per_atom": -0.788, "structure_is_from": "the Materials Project"}, {"formula": "Ti", "share_of_atoms": 0.438}], "energy_above_that_mixture_meV_per_atom": 114}, "structure": {"cell": {"a": 4.138}, "sites": [["Ti", "3c", 0, 0.5, 0.5], ["Te", "1a", 0, 0, 0]], "relaxed_in": "r²SCAN", "before_relaxation": {"source": "a calculated one from the Open Quantum Materials Database", "space_group": "Pm-3m", "cell": {"a": 4.124}, "sites": [["Ti", "3c", 0, 0.5, 0.5], ["Te", "1a", 0, 0, 0]]}}, "notes_on_the_results": {"notes": ["Through its 4 Te, Ti shares edges with 12 Ti, and corners with 20 Ti (Ti–Te–Ti 120 to 180°).", "Another structure of this formula, one built by analogy with a form of Zr₃Te, in space group I-4, lies 89 meV per atom below the crystal. That structure has a formation energy of −0.419 eV per atom and 18.4 Å³ per atom, and is listed with 16 atoms in its primitive cell. On its own mesh of k-points, that structure's gap is zero in r²SCAN (a full calculation may find another magnetic order, and a gap that differs by about 1 eV).", "DFT often gives a metal weak moments that the real one lacks, so this one's may not be real."]}, "run_times": {"relaxation_and_ground_state": ["The learned potential PET-MAD, first guess at the structure, which DFT may not use (4 atoms): 14 s on 4 vCPUs (AMD EPYC).", "r²SCAN single point, 9 runs: from 7 s (4 atoms, 864 k-points, light settings) to 29 s (8 atoms, 432 k-points, spin-polarised, light settings) on 4 vCPUs (Intel Xeon), summing to 2.4 min.", "r²SCAN single point (8 atoms, 12×12×12 k-mesh, spin-polarised): 27 s on 16 vCPUs (Intel Xeon).", "r²SCAN relaxation, 3 runs (4 atoms): from 13 s (9×9×9 k-mesh, 4 steps) to 23 s (3,456 k-points, 5 steps) on 4 vCPUs (Intel Xeon), summing to 50 s.", "r²SCAN relaxation (8 atoms, 7×7×7 k-mesh, spin-polarised, 6 steps): 11 s on 16 vCPUs (Intel Xeon).", "r²SCAN single point with band energies (8 atoms, 12×12×12 k-mesh, bands at 162 k-points, spin-polarised): 31 s on 16 vCPUs (Intel Xeon).", "r²SCAN single point with density of states (8 atoms, 5×5×5 k-mesh, 10×10×10 k-mesh for the density of states, spin-polarised): 7 s on 16 vCPUs (AMD EPYC).", "r²SCAN+SOC single point with density of states (8 atoms, 5×5×5 k-mesh, 10×10×10 k-mesh for the density of states): 84 s on 16 vCPUs (Intel Xeon).", "Together these used 56 vCPU-minutes."]}}